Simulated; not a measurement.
{"formula": "AgAuBi", "space_group": "P4/nmm", "property": "Mössbauer parameters", "of": {"nucleus": "197Au"}, "method": {"name": "r²SCAN", "program": "dft", "known_error": "Those of linear gold(I) were 11 to 38% too small, and those of square-planar gold(III) up to 1.9 mm/s off, most of all where the measured one is near zero."}, "notes": ["Spin–orbit coupling is left out, which can move the gradients at and beside Au and Bi. In our tests it moved some heavy elements' by next to nothing, and Bi's in Bi₂Se₃ by over half."], "structure": {"origin_choice": 2, "cell": {"a": 4.28, "c": 7.249}, "sites": [["Ag", "2a", 0.75, 0.25, 0], ["Au", "2c", 0.25, 0.25, 0.2672], ["Bi", "2c", 0.25, 0.25, 0.6733]], "relaxed_in": "r²SCAN", "starting_structure": "a calculated one from the Alexandria database"}, "values": {"sites": {"Au": {"isomer_shift_mm_per_s": null, "quadrupole_splitting_mm_per_s": -0.04}}}, "ground_state": {"method": "r²SCAN", "program": "dft", "energy_above_hull_meV_per_atom": 65, "magnetic_order": "none"}, "notes_on_the_results": {"notes": ["The parameters are for atoms at rest. Velocities are for the γ ray of 77.3 keV. The splitting has the sign of eQVzz, for the ground level's tabulated quadrupole moment Q of +547 mb (Stone, IAEA, INDC(NDS)-0833, 2021).", "At Au the isomer shift comes out as +2.34 mm/s.", "At Au, a coarser mesh of k-points changes the quadrupole splitting by 0.03 mm/s.", "So its gradient, in 10²¹ V/m², isn't given as a value: Vzz = −0.36 along c (towards a neighbouring Bi) and η = 0.", "By Löwdin's projections in the DFT code, Au's d orbitals hold 9.72 electrons, and dxy + dx²−y² − (dxz + dyz)/2 − dz² is −0.01, with z along the axis of Vzz. These counts move charge from anions to cations, so they compare only between sites with like neighbours, and to about 0.03 electron. A positive imbalance makes Vzz more positive, but uneven p orbitals, which aren't counted, often outweigh it.", "The isomer shift is against a source in Pt, from the density at the nucleus by a straight line that is fitted to the measured shifts of 12 sites. It misses those by nearly a fifth of their range, so the shift isn't given as a value."]}, "run_times": {"this_property": ["r²SCAN single point with electric field gradients (6 atoms, 3,072 k-points): 70 s on 4 vCPUs (Intel Xeon).", "r²SCAN single point with electric field gradients on a coarser k-mesh as a check (6 atoms, 1,440 k-points): 57 s on 4 vCPUs (Intel Xeon).", "r²SCAN single point (6 atoms, 640 k-points): 15 s on 4 vCPUs (AMD EPYC).", "Together these used 9.5 vCPU-minutes."]}}